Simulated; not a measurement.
{"formula": "RbScF4", "space_group": "Cmcm", "property": "relaxed structure and formation energy", "method": {"name": "r²SCAN", "program": "dft", "known_error": "On oxides and halides in our tests, it missed measured formation enthalpies by 0.07 eV per atom and volumes by 1% on average. Its competing phases and elements may have used any of our builds. Put on one zero, their energies agreed within 0.13 meV per atom in nine of ten, but about one magnetic run in fifty ended in another state."}, "notes": ["A learned potential took the relaxation's first steps, and DFT finished it. No distortion of lower symmetry was looked for, except any that an order of spins or orbitals brings, so the crystal may be unstable against one.", "The hull is built from a list of measured and predicted phases of these elements, in the same method. Most of those were relaxed by a learned potential and then loosely by DFT, which in a few left the potential's cell as it was.", "In our tests the cohesive energies of 22 transition metals missed by 0.4 eV per atom on average, and a compound carries its elements' errors in proportion.", "A label such as F1 counts that element's sites, in the structure's order.", "The formation energy is relative to bcc Rb, hcp Sc (ferromagnetic in r²SCAN, unlike the real metal; the moments lower that metal by about 40 meV per Sc atom) and F₂ molecules.", "The gap of a halide in r²SCAN is typically 25 to 35% too narrow, by our tests."], "values": {"formation_energy_eV_per_atom": -3.882, "energy_above_hull_meV_per_atom": 19, "cohesive_energy_eV_per_atom": 5.26, "band_gap_eV": 6.91, "gap_is_direct": true, "least_direct_gap_eV": 6.91, "density_g_per_cm3": 3.23, "volume_Å3_per_atom": 17.66, "magnetic_order": "none", "dimensions_of_bonding": 3, "is_polar": false, "nearest_neighbours_Å": {"Sc–F": 1.95, "Rb–F": 2.74}, "neighbours": {"Rb": "6 F (4 at 2.74 and 2 at 2.86 Å) [2 more F at 3.55 Å]", "Sc": "6 F (2 at 1.95, 2 at 2.06 and 2 at 2.07 Å) [ScF₆ octahedron, angles 87 to 99°]", "F1": "2 Sc at 2.07 Å (180° apart)", "F2": "2 Sc at 2.06 Å (174° apart)", "F3": "1 Sc at 1.95 Å and 3 Rb (2 at 2.74 and 1 at 2.86 Å)"}, "shortest_distances_of_other_pairs_Å": {"Rb–Sc": 3.94}, "lowest_mixture_of_other_formulas": [{"formula": "RbSc2F7", "space_group": "Cmmm", "share_of_atoms": 0.556, "formation_energy_eV_per_atom": -4.064, "structure_is_by_analogy": true}, {"formula": "Rb2ScF5", "space_group": "C2/m", "share_of_atoms": 0.444, "formation_energy_eV_per_atom": -3.697, "structure_is_by_analogy": true}], "energy_above_that_mixture_meV_per_atom": 19}, "structure": {"cell": {"a": 4.12, "b": 16.328, "c": 6.301}, "sites": [["Rb", "4c", 0, 0.3239, 0.25], ["Sc", "4c", 0, 0.0824, 0.25], ["F", "4a", 0, 0, 0], ["F", "4c", 0, 0.5754, 0.25], ["F", "8f", 0, 0.1691, 0.0362]], "relaxed_in": "r²SCAN", "before_relaxation": {"source": "a calculated one from the Alexandria database", "space_group": "Cmcm", "cell": {"a": 4.156, "b": 16.898, "c": 6.347}, "sites": [["Rb", "4c", 0, 0.318, 0.25], ["Sc", "4c", 0, 0.0803, 0.25], ["F", "4a", 0, 0, 0], ["F", "4c", 0, 0.5745, 0.25], ["F", "8f", 0, 0.1657, 0.0359]]}}, "notes_on_the_results": {"notes": ["Through its 6 F, Sc shares corners with 4 Sc (Sc–F–Sc 174 to 180°). That count leaves out Rb.", "Another structure of this formula, one from the Materials Project in space group Cmcm too but with its atoms arranged differently, lies 11 meV per atom below the crystal. That structure has a formation energy of −3.893 eV per atom and 17.7 Å³ per atom, and is listed with 12 atoms in its primitive cell. On its own mesh of k-points, that structure's gap is 6.8 eV in r²SCAN.", "No moments survive from a start with parallel spins.", "The band gap is direct, at Γ."]}, "run_times": {"relaxation_and_ground_state": ["The learned potential PET-MAD, first guess at the structure, which DFT may not use (12 atoms): 8 s on 4 vCPUs (AMD EPYC).", "r²SCAN single point, 2 runs (12 atoms): 10 s (48 k-points, spin-polarised) and 13 s (162 k-points) on 4 vCPUs (Intel Xeon).", "r²SCAN relaxation (12 atoms, 48 k-points, 7 steps): 16 s on 4 vCPUs (Intel Xeon).", "r²SCAN single point with band energies, 2 runs (12 atoms, 48 k-points): 7 s (bands at 4 k-points) and 15 s (bands at 66 k-points) on 4 vCPUs (Intel Xeon).", "Together these used 4.6 vCPU-minutes."]}}